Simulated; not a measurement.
{"formula": "CrAs", "space_group": "P6_3/mmc", "property": "the thermal expansion, the Grüneisen parameter, and the volume and bulk modulus when warm", "method": {"name": "quasi-harmonic phonons, starting from the crystal as relaxed in r²SCAN", "program": "The DFT code; the learned potential PET-OMat; the learned potential PET-MAD", "settings": {"functional": "r2SCAN", "axes": false}, "run_in": "r²SCAN", "by_quantity": ["bulk modulus: r²SCAN, Reuss's bound at 300 K", "Grüneisen parameter: r²SCAN, quasi-harmonic to first order, at 300 K", "heat capacity: r²SCAN, quasi-harmonic to first order, at constant pressure, with the electrons' part, if any, at 300 K", "linear thermal expansion: r²SCAN, quasi-harmonic to first order, at 300 K; a mean over directions", "mean linear thermal expansion: r²SCAN, quasi-harmonic to first order; a mean over directions"], "in_general": "Phonons at a few wavevectors are calculated with the crystal pulled and pushed, after relaxing it in the chosen functional. Grüneisen's relation gives the expansion, at the volume of 0 K. Further anharmonicity and magnetic disorder are left out. For 50 simple crystals at 300 K, PBEsol and r²SCAN were typically 5–10% off measurement, and one time in ten a quarter off (Adachi, 2009; Corruccini and Gniewek, 1961; others). The DFT code gives the forces and stresses. Our own scripts take the compliance and the phonons by finite differences, and sum over the modes. Learned potentials, on structures that they relaxed, usually guide the choice of wavevectors and swelling.", "caveats": ["This first-order formula was chosen here over the full quasi-harmonic one because it matched measured expansions better, and this crystal may have been among those compared."]}, "caution": "Some of these results are doubtful; see the notes after them.", "structure": {"cell": {"a": 3.759, "c": 5.46}, "sites": [["Cr", "2a", 0, 0, 0], ["As", "2c", "1/3", "2/3", 0.25]], "relaxed_in": "r²SCAN", "starting_structure": "a measured one from the Crystallography Open Database"}, "values": {"mean_linear_thermal_expansion_at_300_K_by_r²SCAN_in_10⁻⁶/K": 10.0, "mean_linear_thermal_expansion_from_300_to_1000_K_by_r²SCAN_in_10⁻⁶/K": 10.6, "mean_Grüneisen_parameter_at_300_K_by_r²SCAN": 1.3, "thermal_pressure_coefficient_at_300_K_by_r²SCAN_in_MPa/K": 3.0, "Reuss_bulk_modulus_at_300_K_by_r²SCAN_in_GPa": "98.0 (and 102.0 at 0 K without vibrations)", "heat_capacity_at_constant_pressure_at_300_K_by_r²SCAN_in_J/(K·mol_of_atoms)": 23.6, "volume_at_300_K_with_vibrations_by_r²SCAN_in_Å³_per_atom": "16.89 (and 16.71 without them)", "mean_linear_thermal_expansion_at_300_K_in_the_full_quasi-harmonic_approximation_by_r²SCAN_in_10⁻⁶/K": 10.4, "share_of_the_positive_part_of_the_expansion_at_300_K_that_modes_with_a_negative_Grüneisen_parameter_cancel_by_r²SCAN_in_%": 0}, "notes_on_the_results": {"notes": ["Thermal expansion, quasi-harmonic to first order, in the DFT code with r²SCAN. The phonons are frozen waves at 8 special wavevectors, in supercells of up to 24 atoms, with the crystal pulled and pushed by up to 0.8%. As a check, a set that samples the zone more coarsely (2 special wavevectors, in supercells of up to 16 atoms) gives a mean coefficient of 10.0 × 10⁻⁶/K and a mean Grüneisen parameter of 1.30. Both sets were chosen from the lattice alone, since none of the learned potentials could guide the choice.", "At 300 K the mean linear coefficient is 10.0 × 10⁻⁶/K. The mean coefficient is 5.5 at 100 K, 9.0 at 200 K, 10.4 at 400 K, 10.5 at 500 K, 10.7 at 700 K, 10.7 at 1000 K and 10.7 at 1300 K, and averages 10.6 from 300 to 1000 K. The modes and the stiffness are kept as at 0 K, so a real crystal's coefficient usually rises further when hot.", "At 300 K the coefficient is the mean Grüneisen parameter, 1.30, times the heat capacity, 2.31 J/(K cm³), over three times the bulk modulus, 100.2 GPa by Reuss's bound, all at the volume that zero-point motion gives at 0 K. The first two multiply to the thermal pressure coefficient, by which the pressure rises at fixed volume: 3.00 MPa/K. The full quasi-harmonic approximation, which lets the crystal soften as it swells and here, as a simplification, takes each frequency as a straight line in the strain, gives 10.4 × 10⁻⁶/K, which is no surer.", "The lowest third of the modes, at 122 cm⁻¹ on average and with 68% of their kinetic energy on As, have a Grüneisen parameter of 0.88, and add 2.3 × 10⁻⁶/K to the mean coefficient. For the middle third (198 cm⁻¹, 51% on As) those are 1.46 and 3.7, and for the highest (259 cm⁻¹, 69% on Cr) 1.65 and 4.0. In the coarser set of wavevectors the parameters differ from these by up to 0.06, and the frequencies by up to 1%. Modes with a negative Grüneisen parameter cancel under 1% of what the rest adds. In the coarser set that share is 0%.", "Zero-point motion changes the static crystal's volume by +0.49%, and warming to 300 K by a further +0.58%, which makes 16.89 Å³ per atom. That takes the bulk modulus from the static crystal's 102.0 GPa to 98.0. The heat capacity at 300 K is 23.3 J/(K·mol of atoms) at constant volume, and 23.6 at constant pressure. Of each, 0.2 is the electrons'.", "The calculated modes' frequencies follow, in cm⁻¹ at the volume of 0 K, with each one's Grüneisen parameter under an even pressure in brackets. At q = (1/6, 0, 0), which stands for 7.4% of the zone: 51 (0.13), 64 (1.64), 89 (1.24), 150 (1.43), 185 (1.33), 191 (1.50), 202 (1.74), 203 (1.69), 219 (1.93), 273 (1.47), 277 (1.44), 278 (1.52). At q = (1/6, 0, 1/3), which stands for 14.8% of the zone: 67 (0.42), 89 (1.34), 121 (1.07), 139 (1.79), 146 (1.62), 179 (1.76), 221 (1.49), 230 (1.54), 239 (1.55), 264 (1.52), 265 (1.49), 266 (1.55). At M, which stands for 3.7% of the zone: 103 (−0.32), 115 (0.11), 162 (1.62), 164 (0.80), 182 (1.43), 188 (1.54), 201 (1.52), 204 (1.53), 244 (2.05), 247 (1.41), 273 (1.75), 282 (1.68). At q = (1/2, 0, 1/3), which stands for 7.4% of the zone: 118 (0.52), 125 (0.58), 142 (1.37), 153 (1.27), 166 (0.85), 173 (1.05), 230 (1.68), 233 (1.66), 250 (1.80), 252 (1.56), 260 (1.76), 269 (1.61). At q = (1/6, 1/6, 0), which stands for 7.4% of the zone: 89 (0.33), 102 (1.59), 129 (0.86), 141 (1.20), 172 (1.14), 195 (1.47), 195 (1.48), 208 (1.79), 231 (1.93), 268 (1.45), 273 (1.59), 279 (1.65). At q = (1/6, 1/6, 1/3), which stands for 14.8% of the zone: 90 (0.46), 106 (0.58), 116 (0.84), 156 (1.32), 170 (1.65), 183 (1.39), 216 (1.50), 230 (1.68), 236 (1.54), 262 (1.68), 264 (1.57), 267 (1.63). At q = (1/3, 1/6, 0), which stands for 14.8% of the zone: 110 (0.23), 126 (0.37), 135 (1.42), 158 (0.94), 179 (1.12), 184 (1.46), 199 (1.50), 218 (1.63), 240 (1.96), 254 (1.55), 268 (1.75), 282 (1.69). At q = (1/3, 1/6, 1/3), which stands for 29.6% of the zone: 115 (0.27), 125 (0.80), 141 (0.88), 165 (1.02), 170 (1.09), 181 (1.41), 219 (1.51), 232 (1.60), 239 (1.63), 258 (1.76), 262 (1.85), 269 (1.67). Here q is in the reciprocal axes of the conventional cell.", "In DFT the crystal is stable at the wavevectors that were calculated, at the volume that it has at rest. The electrons are smeared by 0.25 eV, which can hide an instability that comes from states near the Fermi level. But in the learned potential PET-OMat, which relaxes the structure in place of DFT, the crystal has an imaginary mode of 81i cm⁻¹ at rest or under a slight strain. None of the distortions that DFT tried, frozen in with nothing relaxed, lowers its energy noticeably. If it has a very soft mode after all, DFT's wavevectors miss what that adds. Left out are defects, melting and other changes of phase, and any anharmonicity beyond the modes' shift with strain. The spins keep their order at 0 K, so what its loss does to the volume, which makes Invar and other magnets shrink, is left out too."], "on_the_method": {"caveats": ["In DFT the crystal is stable at the wavevectors that were calculated, at the volume that it has at rest. The electrons are smeared by 0.25 eV, which can hide an instability that comes from states near the Fermi level. But in the learned potential PET-OMat, which relaxes the structure in place of DFT, the crystal has an imaginary mode of 81i cm⁻¹ at rest or under a slight strain."]}}, "run_times": {"this_calculation": ["The learned potential PET-OMat, relaxation, and quasi-harmonic phonons in supercells (4-atom unit cell): 38 s on 4 vCPUs (AMD EPYC).", "The learned potential PET-OMat, search for soft phonons and shears in small supercells, with nothing relaxed (8-atom unit cell, 17 irreducible q-points): 21 s on 4 vCPUs (AMD EPYC).", "The learned potential PET-MAD, search for soft phonons and shears in small supercells, with nothing relaxed (8-atom unit cell, 17 irreducible q-points): 34 s on 4 vCPUs (AMD EPYC).", "r²SCAN single point, 73 runs (spin-polarised): from 16 s (8 atoms, 648 k-points) to 6.2 min (24 atoms, 72 k-points) on 16 vCPUs, summing to 98 min.", "r²SCAN single point, 8 runs (4 atoms, 2,475 k-points, spin-polarised): 32 to 45 s each on 4 vCPUs (AMD EPYC), summing to 5.1 min.", "Together these used 26 vCPU-hours."]}}